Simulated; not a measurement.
{"formula": "Sr2MgAu2", "space_group": "Immm", "property": "orbital make-up of the electronic states", "method": {"name": "r²SCAN, with Löwdin's projections of the states", "program": "our DFT code", "known_error": "In our tests on 61 crystals, our DFT code and VASP agreed within 0.05 eV on a centre and 1 point on a share nine times in ten, but another choice of orbitals often changes a share by 10 to 60% of itself, and typically moves a centre by 0.1 eV, or by 0.3 for an early metal's d and 0.7 for a metal's p."}, "notes": ["Our DFT code projects the states on free atoms' orbitals, made orthogonal by Löwdin's method, and our own script averages over energy, so counts and shares are approximate.", "A shell's centre is the mean energy of the middle 80% of its filled states, over all its element's atoms, and its marks are the means around their 10% and 90% points. Its count includes its share of the bonds, so a formally empty shell has one too.", "Energies are from the Fermi level, and states are counted down to −12 eV. A shell may have gaps between its marks, so its centre is a mean and needn't be a level. Weight in a distant band can pull a mark far out, and the centre too.", "Densities of states are of both spins, and are converged to about 5%, except beside narrow peaks and in dips. Those at the Fermi level are averaged over about 0.1 eV, so beside a steep edge they take in its tail.", "The empty d shell of Sr is projected on for the shares, and not for the counts.", "The d shell of Sr is wide enough to take in part of the neighbours' states, so its weight at the Fermi level can be too high.", "These states are calculated without spin–orbit coupling, which would split Au 5d."], "caution": "Some of these results are doubtful; see the notes after them.", "structure": {"cell": {"a": 4.389, "b": 6.703, "c": 9.448}, "sites": [["Sr", "4i", 0, 0, 0.3008], ["Mg", "2b", 0, 0.5, 0.5], ["Au", "4g", 0, 0.2651, 0]], "relaxed_in": "r²SCAN", "starting_structure": "a calculated one from the Alexandria database"}, "values": {"filled_shells": {"Au 5d": {"electrons_per_atom": 9.9, "centre_eV": -4.72, "lower_mark_eV": -5.2, "upper_mark_eV": -4.3}}, "states_at_the_fermi_level_per_eV_per_atom": 0.45, "mean_states_per_eV_per_atom_in_ranges_from_the_fermi_level": {"−1.5 to 0 eV": 0.38, "−0.3 to 0 eV": 0.45, "0 to 0.3 eV": 0.5, "0 to 1.5 eV": 0.71}, "shares_at_the_fermi_level_percent": {"Sr 4d": 46, "Au 5d": 4, "the rest": 51}, "states_at_the_fermi_level_per_eV_per_atom_of_its_element": {"Sr 4d": 0.52, "Au 5d": 0.042}}, "ground_state": {"method": "r²SCAN", "program": "our DFT code", "energy_above_hull_meV_per_atom": 38, "magnetic_order": "none"}, "notes_on_the_results": {"notes": ["Within 1.5 eV of the Fermi level the density of states, per eV and atom and averaged over about 0.1 eV, is highest (0.92) at +0.90 eV. Within 1.5 eV of the Fermi level it is lowest (0.24) at the lower end of that range.", "The rest of the states lies in shells that aren't named, such as most elements' outer s, or in no orbital, as between the atoms. At the Fermi level it is so large that the named shells are a poor description. Most metals' empty p shells aren't projected on, so their neighbours' counts and shares take in part of that weight.", "The remaining notes are on the crystal's structure and ground state.", "Another structure of this formula, one from Alexandria in space group C2/m, lies 14 meV per atom below the crystal."]}, "run_times": {"this_property": ["Our DFT code, r²SCAN single point with density of states, 2 runs (5 atoms, 10×10×10 k-mesh, 18×18×18 k-mesh for the density of states): 18 to 26 s each on 16 vCPUs (AMD EPYC).", "Of these, the runs added for the analysis of the shells (methods run: r²SCAN) used 4.8 vCPU-minutes.", "Of these, the runs added for the analysis of the Fermi level (methods run: r²SCAN) used 6.9 vCPU-minutes.", "A calculation may also rest on runs that weren't added for it."]}}